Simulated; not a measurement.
{"formula": "Rb4Al2S5", "space_group": "Pna2_1", "property": "piezoelectric response", "method": {"name": "r²SCAN+rVV10, from the Berry phases and stresses of strained cells, the Born charges and the vibrations at Γ, at 0 K, with the response to a field in r²SCAN", "program": "dft", "known_error": "In our tests of r²SCAN on three crystals like wurtzite, d₃₃ was 2 to 20% from the measured one, and a soft crystal's coefficients, or those whose electrons' and atoms' parts largely cancel, can be much further off."}, "notes": ["The coefficients are the independent ones of one domain, in Voigt's notation, with x along a and y in the plane of a and b. e is for a held strain, and d for a free crystal. Both change sign in the inverted crystal.", "The remaining notes are on the crystal's structure and ground state.", "The gap in r²SCAN+rVV10 is typically 20 to 30% too narrow, by our tests."], "caution": "Some of these results are doubtful; see the notes after them.", "structure": {"cell": {"a": 11.454, "b": 11.455, "c": 9.58}, "sites": [["Rb", "4a", 0.0177, 0.1087, 0], ["Rb", "4a", 0.0533, 0.5779, 0.4778], ["Rb", "4a", 0.2428, 0.3895, 0.739], ["Rb", "4a", 0.2462, 0.0751, 0.6318], ["Al", "4a", 0.0403, 0.7809, 0.9467], ["Al", "4a", 0.2502, 0.7368, 0.7646], ["S", "4a", 0.0081, 0.7467, 0.1702], ["S", "4a", 0.0887, 0.6245, 0.8143], ["S", "4a", 0.102, 0.1177, 0.3364], ["S", "4a", 0.2088, 0.8894, 0.908], ["S", "4a", 0.2366, 0.2869, 0.0437]], "relaxed_in": "r²SCAN+rVV10", "starting_structure": "a calculated one from the Materials Project"}, "values": {"largest_longitudinal_e_C_per_m2": 0.18, "largest_longitudinal_d_pC_per_N": null, "largest_shear_d_pC_per_N": null, "size_of_hydrostatic_d_pC_per_N": 1.3, "largest_longitudinal_g_mV_m_per_N": null, "largest_thickness_coupling_k2_percent": null, "largest_shear_thickness_coupling_k2_percent": null, "largest_clamped_film_e31f_C_per_m2": 0.31, "largest_harvesting_figure_GPa": 1.4, "e_C_per_m2": {"e15": -0.23, "e24": -0.13, "e31": -0.03, "e32": -0.13, "e33": 0.08}, "d_pC_per_N": null, "elastic_constants_GPa": {"C11": 40.5, "C12": 18.5, "C13": 15.3, "C22": 41.5, "C23": 17.6, "C33": 52.3, "C44": 10.0, "C55": 10.6, "C66": 14.3}}, "ground_state": {"method": "r²SCAN+rVV10", "program": "dft", "energy_above_hull_meV_per_atom": 0, "magnetic_order": "none"}, "notes_on_the_results": {"notes": ["Strain coefficients, for a free crystal, as calculated but too unsure to count: d₁₅ = −22.1, d₂₄ = −12.8, d₃₁ = 0.4, d₃₂ = −4.7 and d₃₃ = 3.0 pC/N.", "The longitudinal e is largest in size along (x, y, z) = (0.85, 0.00, 0.53), at −0.18 C/m². Of that, +0.01 comes from the electrons with the atoms held, and −0.19 from the atoms' shifts.", "The coupling k² of a plate's longitudinal thickness vibration is too unsure to count as a result, since a strain or a vibration is so soft that a small error in its stiffness would change it by more than a quarter. A shear thickness vibration's k² is too unsure to count as a result, since a small error in the forces would change it by more than a quarter.", "In a film that its substrate holds in the plane, the transverse coefficient e₃₁,f, which is the charge on its faces for a stretch in the plane, is up to 0.31 C/m² in size, with the film's normal along (x, y, z) = (0.88, 0.00, 0.48). With that normal, e₃₁,f is +0.31 C/m² for a stretch along (x, y, z) = (−0.48, 0.00, 0.88), against +0.01 for one across that. Of the +0.31, −0.02 comes from the electrons with the atoms held, and +0.33 from the atoms' shifts. The harvesting figure e₃₁,f²/ε is up to 1.4 GPa, with the normal along (x, y, z) = (0.87, 0.00, 0.49), where the film's relative permittivity is 7.8.", "The strain coefficients d are too unsure to count one by one, since together they would change by more than a quarter with C₁₁, C₂₂, … C₆₆ each 1 GPa stiffer and the vibrations stiffer by their likely error. Most of that change comes from the vibrations, the lowest of which is at 29 cm⁻¹. So stiffened, the largest longitudinal d would be 5.2 pC/N, a plate's largest voltage coefficient g would be 77.1 mV m/N and the largest shear coefficient would be 15.0 pC/N. The hydrostatic coefficient, which is the polarisation that an equal pressure on all sides gives, is less sensitive, and is 1.3 pC/N in size. For a field along the polar axis, in whichever sense gives the larger result, the least of the three principal strain coefficients is −3.0 pC/N.", "Those oversensitive figures came out as follows: the longitudinal k² 1.2%, the shear k² 6.9%, the largest longitudinal d 7.8 pC/N, a plate's largest g 109.7 mV m/N and the largest shear coefficient 22.1 pC/N."]}, "run_times": {"this_property": ["r²SCAN+rVV10 finite-difference Γ-point phonons with their ground state (44 atoms, 8 k-points): 16 min on 16 vCPUs (Intel Xeon).", "r²SCAN DFPT permittivity and Born charges with their ground state (44 atoms, 8 k-points, further k-points of its own for the field's response): 70 s on 16 vCPUs (Intel Xeon).", "r²SCAN+rVV10 single point with Berry-phase polarisation, 7 runs (44 atoms, 3×3×3 k-mesh): 18 to 81 s each on 16 vCPUs, summing to 5.1 min.", "Together these used 6.0 vCPU-hours."]}}